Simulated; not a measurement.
{"formula": "Ba2SiSe3S", "space_group": "P2_1/m", "property": "infrared spectrum", "method": {"name": "r²SCAN+rVV10, from the harmonic vibrations at Γ and the Born charges, with the response to a field in r²SCAN", "program": "dft", "known_error": "In our tests of r²SCAN on 200 measured infrared and Raman lines of 41 crystals, half of the frequencies were within 1.6% and nine in ten within 7%, soft ones worst, but no intensity was compared with a measurement."}, "notes": ["By symmetry, the optical modes are 13Ag + 8Bg, seen in Raman spectra alone; and 7Au + 11Bu, seen in infrared spectra alone.", "Only a few kinds of bond are examined in naming a mode's motion, so it may also stretch others.", "The lines are at their harmonic, transverse frequencies. Stability away from Γ wasn't calculated. Intensities are areas, averaged over directions and for a mole of the formula as it's written. A relative one has the largest as 100, and is null where symmetry forbids the line. Brackets give the direction of the field that is absorbed. Only the main shares of the kinetic energy are given.", "The remaining notes are on the crystal's structure and ground state.", "The gap in r²SCAN+rVV10 is typically 20 to 30% too narrow, by our tests."], "structure": {"cell": {"a": 6.8, "b": 7.019, "c": 9.12, "beta": 109.69}, "sites": [["Ba", "2e", 0.1975, 0.25, 0.4131], ["Ba", "2e", 0.2879, 0.25, 0.9593], ["Si", "2e", 0.6997, 0.25, 0.791], ["Se", "2e", 0.9063, 0.25, 0.6395], ["Se", "4f", 0.4849, 0.505, 0.7239], ["S", "2e", 0.8578, 0.25, 0.036]], "relaxed_in": "r²SCAN+rVV10", "starting_structure": "a calculated one, made by putting other elements into a structure from the Materials Project or the Crystallography Open Database and relaxing it with the learned potential PET-OMat"}, "values": {"infrared_active_lines": 18, "strongest_line_cm-1": 504, "its_intensity_km_per_mol": 460, "total_intensity_km_per_mol": 1769, "highest_polar_longitudinal_frequency_cm-1": 528, "lines": [{"frequency_cm-1": 34, "symmetry": "Au (∥ b)", "relative_intensity": 19, "raman_active": false, "kinetic_energy": "Se 39%, Ba 33%, S 25%"}, {"frequency_cm-1": 44, "symmetry": "Bg", "relative_intensity": null, "raman_active": true, "kinetic_energy": "Ba 72%, Se 21%"}, {"frequency_cm-1": 46, "symmetry": "Ag", "relative_intensity": null, "raman_active": true, "kinetic_energy": "Ba 70%, Se 27%"}, {"frequency_cm-1": 59, "symmetry": "Au (∥ b)", "relative_intensity": 3, "raman_active": false, "kinetic_energy": "Ba 89%"}, {"frequency_cm-1": 63, "symmetry": "Bg", "relative_intensity": null, "raman_active": true, "kinetic_energy": "Se 86%", "motion": "shifts SiSe₃S groups"}, {"frequency_cm-1": 63, "symmetry": "Bu (⊥ b)", "relative_intensity": 7, "raman_active": false, "kinetic_energy": "Ba 89%"}, {"frequency_cm-1": 68, "symmetry": "Ag", "relative_intensity": null, "raman_active": true, "kinetic_energy": "Ba 47%, Se 43%"}, {"frequency_cm-1": 74, "symmetry": "Ag", "relative_intensity": null, "raman_active": true, "kinetic_energy": "Ba 81%"}, {"frequency_cm-1": 74, "symmetry": "Bg", "relative_intensity": null, "raman_active": true, "kinetic_energy": "Ba 86%"}, {"frequency_cm-1": 77, "symmetry": "Au (∥ b)", "relative_intensity": 0, "raman_active": false, "kinetic_energy": "Se 70%, S 26%", "motion": "turns SiSe₃S groups"}, {"frequency_cm-1": 80, "symmetry": "Ag", "relative_intensity": null, "raman_active": true, "kinetic_energy": "Ba 81%, Se 19%"}, {"frequency_cm-1": 86, "symmetry": "Bg", "relative_intensity": null, "raman_active": true, "kinetic_energy": "Se 68%"}, {"frequency_cm-1": 97, "symmetry": "Bu (⊥ b)", "relative_intensity": 14, "raman_active": false, "kinetic_energy": "Ba 76%, Se 21%"}, {"frequency_cm-1": 104, "symmetry": "Bg", "relative_intensity": null, "raman_active": true, "kinetic_energy": "Se 73%", "motion": "turns SiSe₃S groups"}, {"frequency_cm-1": 105, "symmetry": "Ag", "relative_intensity": null, "raman_active": true, "kinetic_energy": "Se 46%, Ba 40%", "motion": "shifts SiSe₃S groups"}, {"frequency_cm-1": 107, "symmetry": "Bu (⊥ b)", "relative_intensity": 37, "raman_active": false, "kinetic_energy": "Ba 44%, Se 39%"}, {"frequency_cm-1": 108, "symmetry": "Au (∥ b)", "relative_intensity": 16, "raman_active": false, "kinetic_energy": "Se 69%, Ba 25%"}, {"frequency_cm-1": 109, "symmetry": "Ag", "relative_intensity": null, "raman_active": true, "kinetic_energy": "Se 58%, Ba 27%", "motion": "shifts SiSe₃S groups"}, {"frequency_cm-1": 110, "symmetry": "Bu (⊥ b)", "relative_intensity": 18, "raman_active": false, "kinetic_energy": "Se 67%, Ba 22%", "motion": "turns SiSe₃S groups"}, {"frequency_cm-1": 118, "symmetry": "Au (∥ b)", "relative_intensity": 0, "raman_active": false, "kinetic_energy": "Se 95%", "motion": "bends SiSe₃S groups"}, {"frequency_cm-1": 128, "symmetry": "Bu (⊥ b)", "relative_intensity": 13, "raman_active": false, "kinetic_energy": "Ba 58%, Se 25%"}, {"frequency_cm-1": 128, "symmetry": "Ag", "relative_intensity": null, "raman_active": true, "kinetic_energy": "Se 47%, Ba 33%, S 19%"}, {"frequency_cm-1": 130, "symmetry": "Bg", "relative_intensity": null, "raman_active": true, "kinetic_energy": "Se 87%", "motion": "bends SiSe₃S groups"}, {"frequency_cm-1": 152, "symmetry": "Bu (⊥ b)", "relative_intensity": 1, "raman_active": false, "kinetic_energy": "Se 70%, S 24%", "motion": "bends SiSe₃S groups"}, {"frequency_cm-1": 154, "symmetry": "Ag", "relative_intensity": null, "raman_active": true, "kinetic_energy": "Se 57%, S 25%, Ba 16%", "motion": "bends SiSe₃S groups"}, {"frequency_cm-1": 155, "symmetry": "Au (∥ b)", "relative_intensity": 8, "raman_active": false, "kinetic_energy": "Se 60%, S 35%", "motion": "bends SiSe₃S groups"}, {"frequency_cm-1": 166, "symmetry": "Bg", "relative_intensity": null, "raman_active": true, "kinetic_energy": "S 58%, Se 39%", "motion": "bends SiSe₃S groups"}, {"frequency_cm-1": 179, "symmetry": "Ag", "relative_intensity": null, "raman_active": true, "kinetic_energy": "Se 76%", "motion": "bends SiSe₃S groups"}, {"frequency_cm-1": 182, "symmetry": "Bu (⊥ b)", "relative_intensity": 3, "raman_active": false, "kinetic_energy": "Se 54%, S 36%", "motion": "bends SiSe₃S groups"}, {"frequency_cm-1": 185, "symmetry": "Ag", "relative_intensity": null, "raman_active": true, "kinetic_energy": "Se 49%, S 46%", "motion": "bends SiSe₃S groups"}, {"frequency_cm-1": 185, "symmetry": "Bu (⊥ b)", "relative_intensity": 10, "raman_active": false, "kinetic_energy": "Se 70%, S 20%", "motion": "bends SiSe₃S groups"}, {"frequency_cm-1": 277, "symmetry": "Bu (⊥ b)", "relative_intensity": 3, "raman_active": false, "kinetic_energy": "Se 48%, S 39%", "motion": "stretches Si–Se symmetrically"}, {"frequency_cm-1": 277, "symmetry": "Ag", "relative_intensity": null, "raman_active": true, "kinetic_energy": "Se 48%, S 39%", "motion": "stretches Si–Se symmetrically"}, {"frequency_cm-1": 425, "symmetry": "Bg", "relative_intensity": null, "raman_active": true, "kinetic_energy": "Si 83%, Se 16%", "motion": "stretches Si–Se antisymmetrically"}, {"frequency_cm-1": 425, "symmetry": "Au (∥ b)", "relative_intensity": 59, "raman_active": false, "kinetic_energy": "Si 83%, Se 16%", "motion": "stretches Si–Se antisymmetrically"}, {"frequency_cm-1": 427, "symmetry": "Ag", "relative_intensity": null, "raman_active": true, "kinetic_energy": "Si 85%", "motion": "stretches Si–Se antisymmetrically"}, {"frequency_cm-1": 432, "symmetry": "Bu (⊥ b)", "relative_intensity": 73, "raman_active": false, "kinetic_energy": "Si 86%", "motion": "stretches Si–Se antisymmetrically"}, {"frequency_cm-1": 495, "symmetry": "Ag", "relative_intensity": null, "raman_active": true, "kinetic_energy": "Si 65%, S 33%", "motion": "stretches Si–S"}, {"frequency_cm-1": 504, "symmetry": "Bu (⊥ b)", "relative_intensity": 100, "raman_active": false, "kinetic_energy": "Si 64%, S 34%", "motion": "stretches Si–S"}]}, "ground_state": {"method": "r²SCAN+rVV10", "program": "dft", "energy_above_hull_meV_per_atom": 27, "magnetic_order": "none"}, "notes_on_the_results": {"notes": ["The Born charges, as means over directions and each element's atoms, are 2.69 for Ba, 2.40 for Si, −1.90 for Se and −2.08 for S. A line's dipole needn't follow from the mean Born charges, since their principal values run from −2.97 to −1.48 for Se and from −2.98 to −1.53 for S."]}, "run_times": {"this_property": ["r²SCAN+rVV10 finite-difference Γ-point phonons with their ground state (14 atoms, 36 k-points): 6.0 min on 16 vCPUs (Intel Xeon).", "r²SCAN DFPT permittivity and Born charges with their ground state (14 atoms, 36 k-points, further k-points of its own for the field's response): 57 s on 16 vCPUs (Intel Xeon).", "Together these used 1.8 vCPU-hours."]}}